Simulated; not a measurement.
{"material": "monolayer h-BN on Fe(100)", "family": "monolayer boron nitride on conductors", "design": {"channel": "h-BN", "contact": "Fe", "face": "(100)"}, "method": "r²SCAN+rVV10 with PAW at 420 eV and 0.1 eV of Gaussian smearing relaxes one sheet on a slab at least 6.5 Å thick, from a structure that the learned potential PET-MAD has chosen and relaxed. A metal's values are the mean of two thicknesses. The free sheet's band edges are HSE06's, with spin–orbit shifts from r²SCAN in VASP.", "check_against_measurements": {"summary": "Against published spectra on nine clean conductors (graphite, and faces of Cu, Ni, Pt, Ir, Rh and Ru, such as those of Fernandez et al.), the hole barriers were all too low, by 0.49 eV on average. The change from one contact to another was 0.40 eV off (root mean square), against 0.93 for predicting no change, or 0.39 against 0.52 without Ni. Rh counts at the upper of its two bands, and Ru at an upper band that was read by eye from a figure of Brugger et al. (2008). With the value that they state, the change is 1.14 eV off, against 1.44. A tenth measured contact gave no result. The other properties, the metallic compounds and the layered conductors but graphite weren't compared. These figures are from single relaxations, with no second start close to the contact.", "properties": {"hole barrier": {"bar": "missed, with an error in a change of 1.14 eV if Ru counts at its source's own value, against a bar of 0.40 and 1.44 for predicting no change, though the least resolved change rests on the 0.40 eV that its upper band gives", "least_change_taken_as_resolved": "0.4 eV"}}}, "known_limit": "A grown sheet's large moiré, with its tightly and loosely bound regions, isn't represented. Free h-BN's calculated conduction edge lies at Γ and near the vacuum level, so it is probably a diffuse state outside the sheet, which a contact would move. It was shifted rigidly all the same. The barrier to the sheet's own band at K is about 0.5 eV higher.", "no_result": "The atoms were still rearranging after 58 steps of relaxation.", "run_times": ["starting structure from the learned potential PET-MAD, 2 runs (90 to 100 atoms): 63 to 143 s each on 16 vCPUs (AMD EPYC).", "r²SCAN+rVV10 relaxation in our DFT code, 6 runs (90 to 100 atoms): 1,981 to 5,162 s each on 60 vCPUs (AMD EPYC, Intel Xeon).", "r²SCAN+rVV10 single points on the whole and its two parts in our DFT code (100 atoms): 305 s on 60 vCPUs (AMD EPYC).", "r²SCAN+rVV10 single point in our DFT code (100 atoms): 718 s on 60 vCPUs (AMD EPYC)."]}